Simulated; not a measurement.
{"formula": "C13H14Cl2CoN2", "space_group": "Imm2", "property": "dielectric response", "method": {"name": "r²SCAN+rVV10 finite displacements for the vibrations and the Born charges, by forces and Berry phases, and HSE06 perturbation theory for the electronic permittivity, at 0 K, in its magnetic order and averaged over that order's domains", "program": "dft", "known_error": "In our tests of this method on magnetic insulators in which HSE06 gave a value, most of them with a U, the electronic permittivity was typically 5% from the measured one (12 crystals, whose mean errors reached 10%), and the static one typically 7% (15, many measured at room temperature, whose mean errors reached 21%), but no tested crystal was molecular or hydrogen-bonded or was made of layers or chains."}, "notes": ["Perturbation theory here doesn't take r²SCAN with spin, so the electronic permittivity is HSE06's, on the same structure.", "Harmonic stretches of bonds to H lie several per cent above the real ones.", "Any group that turns in the real crystal, and would add to the static permittivity, is held here in one orientation.", "The indices and the reflectance, at normal incidence, hold well below the gap and above the vibrations, and the polarisability is by Clausius and Mossotti's relation. A single permittivity is a mean over directions, and the single index and the reflectance follow from the mean electronic permittivity. The principal indices are listed lowest first, and the birefringence is their spread.", "Tensors have x along a and y in the plane of a and b, and a Born tensor is that of the atom at its site's listed position, with a row for each direction of the field. An element's sites are numbered in the structure's order.", "The listed frequencies are harmonic, at Γ and transverse, with each degenerate set given once. Stability away from Γ wasn't calculated.", "The static permittivity is for a cell that keeps its shape, so it leaves out any part from a piezoelectric strain.", "The remaining notes are on the crystal's structure and ground state.", "Without a U, the gap in r²SCAN+rVV10 of a compound with moments on an open d shell can be several times too narrow.", "r²SCAN+rVV10 can choose the wrong magnetic order, or give one to a crystal that really has none."], "structure": {"cell": {"a": 11.464, "b": 12.582, "c": 4.319}, "sites": [["N", "4d", 0, 0.1389, 0], ["H", "4c", 0.4228, 0, 0.4584], ["H", "8e", 0.0713, 0.1376, 0.8584], ["H", "8e", 0.1869, 0.2387, 0.2233], ["H", "8e", 0.1863, 0.3932, 0.5804], ["Co", "2a", 0, 0, 0.244], ["C", "2b", 0, 0.5, 0.8103], ["C", "4d", 0, 0.2292, 0.2018], ["C", "4d", 0, 0.4022, 0.6086], ["C", "8e", 0.1051, 0.2721, 0.3036], ["C", "8e", 0.1045, 0.3582, 0.5048], ["Cl", "4c", 0.1657, 0, 0.5235]], "relaxed_in": "r²SCAN+rVV10", "starting_structure": "a measured one from the Crystallography Open Database"}, "values": {"static_permittivity": 3.83, "electronic_permittivity": 3.04, "ionic_permittivity": 0.79, "refractive_index": 1.74, "principal_refractive_indices": [1.66, 1.736, 1.828], "birefringence": 0.168, "reflectance_below_the_gap": 0.073, "electronic_polarisability_Å3_per_formula_unit": 30.1, "static_permittivity_tensor": [[3.49, 0, 0], [0, 4.5, 0], [0, 0, 3.49]], "electronic_permittivity_tensor": [[3.01, 0, 0], [0, 3.34, 0], [0, 0, 2.76]], "born_charges_e": [{"site": "N", "mean": -0.91, "tensor": [[-0.31, 0, 0], [0, -1.63, -0.31], [0, -0.47, -0.81]]}, {"site": "H1", "mean": 0.03, "tensor": [[0.03, 0, 0.05], [0, 0.03, 0], [0.1, 0, 0.02]]}, {"site": "H2", "mean": 0.34, "tensor": [[0.24, -0.15, -0.03], [-0.16, 0.39, -0.01], [-0.18, 0.15, 0.38]]}, {"site": "H3", "mean": 0.09, "tensor": [[0.06, 0.06, 0.05], [0.07, 0.09, -0.1], [0.04, -0.07, 0.12]]}, {"site": "H4", "mean": 0.1, "tensor": [[0.02, -0.05, -0.01], [-0.04, 0.12, -0.03], [-0.01, -0.05, 0.17]]}, {"site": "Co", "mean": 1.78, "tensor": [[1.68, 0, 0], [0, 2.19, 0], [0, 0, 1.46]]}, {"site": "C1", "mean": -0.02, "tensor": [[0.06, 0, 0], [0, -0.32, 0], [0, 0, 0.21]]}, {"site": "C2", "mean": 0.4, "tensor": [[0.01, 0, 0], [0, 0.77, 0.88], [0, 0.56, 0.43]]}, {"site": "C3", "mean": 0.11, "tensor": [[-0.13, 0, 0], [0, 0.51, 0.45], [0, 0.22, -0.06]]}, {"site": "C4", "mean": -0.14, "tensor": [[-0.01, -0.03, -0.04], [-0.1, -0.19, -0.02], [-0.16, 0.02, -0.22]]}, {"site": "C5", "mean": -0.11, "tensor": [[0.07, 0.05, -0.02], [0.17, -0.26, -0.03], [0.08, 0.1, -0.15]]}, {"site": "Cl", "mean": -1.06, "tensor": [[-1.24, 0, -0.19], [0, -0.92, 0], [-0.05, 0, -1.03]]}], "infrared_active_frequencies_cm-1": [68, 85, 90, 97, 104, 123, 123, 126, 150, 188, 287, 319, 319, 324, 348, 416, 432, 434, 442, 504, 520, 530, 581, 654, 670, 725, 736, 772, 788, 829, 834, 841, 853, 874, 942, 959, 964, 991, 1037, 1040, 1048, 1074, 1118, 1157, 1197, 1206, 1216, 1224, 1242, 1250, 1311, 1346, 1382, 1464, 1471, 1531, 1543, 1623, 1629, 1635, 1640, 1642, 3045, 3102, 3147, 3149, 3150, 3167, 3167, 3167, 3381, 3383, 3450], "permittivity_that_each_adds": [0.01, 0.0, 0.0, 0.03, 0.0, 0.07, 0.08, 0.16, 0.17, 0.02, 0.02, 0.01, 0.04, 0.0, 0.02, 0.0, 0.0, 0.01, 0.01, 0.0, 0.0, 0.01, 0.01, 0.0, 0.01, 0.0, 0.0, 0.0, 0.01, 0.0, 0.0, 0.0, 0.0, 0.0, 0.0, 0.0, 0.0, 0.0, 0.0, 0.0, 0.05, 0.0, 0.0, 0.0, 0.0, 0.0, 0.0, 0.0, 0.0, 0.0, 0.0, 0.0, 0.0, 0.0, 0.0, 0.0, 0.0, 0.0, 0.0, 0.0, 0.0, 0.0, 0.0, 0.0, 0.0, 0.0, 0.0, 0.0, 0.0, 0.0, 0.0, 0.0, 0.0], "other_optical_frequencies_cm-1": [53, 81, 124, 245, 401, 410, 628, 657, 827, 966, 1087, 1141, 1177, 1359, 1382, 1466, 1624, 3148, 3166, 3446], "highest_polar_longitudinal_frequency_cm-1": 3451}, "ground_state": {"method": "r²SCAN+rVV10", "program": "dft", "energy_above_hull_meV_per_atom": 147, "magnetic_order": "antiferromagnetic"}, "notes_on_the_results": {"notes": ["Of the 0.79 that the ions add to the mean permittivity, 0.17 comes from the vibration at 150 cm⁻¹ (kinetic energy 49% Co, 23% C, 13% Cl and 10% N), 0.16 from that at 126 cm⁻¹ (81% Cl) and 0.08 from that at 123 cm⁻¹ (63% Cl and 34% C). The polar vibrations' mean frequency, weighted by what each adds and taken over inverse squares, is 153 cm⁻¹. That leaves out those under 97 cm⁻¹, which together add only 0.01.", "The lowest optical vibration's kinetic energy is 44% Cl, 33% C and 15% N, and the highest one's 91% H.", "For comparison, the crystal was relaxed again and calculated wholly in PBEsol, with a U of 3.32 eV on Co, without dispersion forces. Its volume there is 10.1% larger. Its gap on the k-mesh is then 2.25 eV. That gives a mean electronic permittivity of 3.05 and a static one of 3.89, with the lowest vibration at 32 cm⁻¹. That relaxation, and any run in PBEsol with phonons or Berry phases, count in this record's times, but not in its values.", "The remaining notes are on the crystal's structure and ground state.", "Its volume ends 5% smaller than in the measured structure from which it began. The calculation leaves out thermal and zero-point expansion."]}, "run_times": {"this_property": ["r²SCAN+rVV10 finite-difference Γ-point phonons with their ground state (64 atoms, 36 k-points, spin-polarised): 97 min on 16 vCPUs (AMD EPYC).", "r²SCAN+rVV10 single point with Berry-phase polarisation, 103 runs (64 atoms, 4×4×4 k-mesh, spin-polarised): 33 to 94 s each on 16 vCPUs, summing to 2.0 h.", "HSE06 single point (64 atoms, 9 k-points, spin-polarised): 73 s on 16 vCPUs (AMD EPYC).", "HSE06 DFPT permittivity and Born charges with their ground state (64 atoms, 9 k-points, further k-points of its own for the field's response, spin-polarised): 10 min on 32 vCPUs (AMD EPYC).", "PBEsol+U single point, 2 runs (64 atoms, 18 k-points, spin-polarised): 16 to 21 s each on 16 vCPUs (AMD EPYC).", "PBEsol+U search for the lowest filling of the orbitals (64 atoms, 9 k-points, spin-polarised, light settings): 23 s on 4 vCPUs (AMD EPYC).", "PBEsol+U relaxation, 2 runs (64 atoms, spin-polarised): 41 s (60 k-points, 2 steps) and 54 s (18 k-points, 12 steps) on 16 vCPUs (AMD EPYC).", "PBEsol+U single point with band energies, 2 runs (64 atoms, 60 k-points, spin-polarised): 47 s (bands at 30 k-points) and 1.7 min (bands at 59 k-points) on 16 vCPUs (AMD EPYC).", "PBEsol+U DFPT Γ-point phonons, permittivity and Born charges with their ground state (64 atoms, 3×3×3 k-mesh, further k-points of its own for the field's response, spin-polarised): 6.6 min on 16 vCPUs (AMD EPYC).", "Together these used 67 vCPU-hours."]}}